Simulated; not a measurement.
{"formula": "C10H8N2S", "space_group": "P-1", "property": "effective masses", "method": {"name": "r²SCAN+rVV10 without spin–orbit coupling or phonons, as the bare bands' conductivity masses, averaged over each edge's carriers at 300 K", "program": "The DFT code and BoltzTraP2 26.3.1"}, "notes": ["A carrier's mass is the harmonic mean over directions.", "The distance to the next band is the least at one k-point, among the states within 0.1 eV of the edge.", "Coordinates of k are in the reciprocal axes of the conventional cell.", "The remaining notes are on the crystal's structure and ground state.", "In a crystal of molecules, the gap in r²SCAN+rVV10 was typically 35 to 45% narrower than by G₀W₀ in our tests."], "structure": {"cell": {"a": 5.575, "b": 8.06, "c": 10.296, "alpha": 105.11, "beta": 105.92, "gamma": 97.87}, "sites": [["C", "2i", 0.0085, 0.4172, 0.2344], ["C", "2i", 0.0652, 0.7484, 0.5756], ["C", "2i", 0.1145, 0.9139, 0.1996], ["C", "2i", 0.1773, 0.8523, 0.0773], ["C", "2i", 0.2028, 0.4249, 0.3552], ["C", "2i", 0.2348, 0.6824, 0.7915], ["C", "2i", 0.2731, 0.765, 0.6937], ["C", "2i", 0.3862, 0.7734, 0.0852], ["C", "2i", 0.444, 0.8295, 0.3335], ["C", "2i", 0.4779, 0.2385, 0.7827], ["H", "2i", 0.0478, 0.0242, 0.8047], ["H", "2i", 0.0471, 0.4861, 0.1623], ["H", "2i", 0.0897, 0.8148, 0.4991], ["H", "2i", 0.0642, 0.8655, 0.9784], ["H", "2i", 0.3144, 0.2989, 0.7693], ["H", "2i", 0.3949, 0.5013, 0.3789], ["H", "2i", 0.4595, 0.842, 0.7091], ["H", "2i", 0.4505, 0.1781, 0.5634], ["N", "2i", 0.1694, 0.3436, 0.449], ["N", "2i", 0.2427, 0.9042, 0.3267], ["S", "2i", 0.4976, 0.699, 0.941]], "relaxed_in": "r²SCAN+rVV10", "starting_structure": "a measured one from the Crystallography Open Database"}, "values": {"electron_mass_mₑ": 3.4, "electron_masses_by_direction_mₑ": {"at 6° from the normal to the ab plane": 2.1, "at 19° from [1−10]": 3.3, "at 5° from [110]": 9.1}, "electron_density_of_states_mass_mₑ": 3.5, "effective_density_of_conduction_states_at_300_K_per_cm3": 1.7e+20, "conduction_bottom_at": "zone-boundary point k = (0, 0.5, 0)", "distance_to_the_next_conduction_band_eV": 0.11, "hole_mass_mₑ": 4.2, "hole_masses_by_direction_mₑ": {"at 19° from b": 2.2, "at 28° from a": 4.5, "at 6° from the normal to the ab plane": 23}, "hole_density_of_states_mass_mₑ": 5.1, "effective_density_of_valence_states_at_300_K_per_cm3": 2.9e+20, "valence_top_at": "zone-boundary point k = (−0.5, 0.5, 0.5)", "distance_to_the_next_valence_band_eV": 0.16}, "ground_state": {"method": "r²SCAN+rVV10", "program": "dft", "energy_above_hull_meV_per_atom": 253, "magnetic_order": "none"}, "notes_on_the_results": {"on_the_method": {"known_error": "We have no test on crystals of molecules or on bands as narrow as its electrons' and holes', whose masses depend strongly on the functional, and whose real carriers often hop as small polarons."}}, "run_times": {"this_property": ["r²SCAN+rVV10 single point with band energies, 6 runs (42 atoms, 24 k-points): from 5 s (bands at 1 k-point) to 28 s (bands at 320 k-points) on 16 vCPUs (AMD EPYC), summing to 1.8 min.", "BoltzTraP2, band interpolation and Boltzmann transport (42 atoms, 7 bands, 400 irreducible k-points): 5 s on 4 vCPUs (Intel Xeon).", "Together these used 28 vCPU-minutes."]}}